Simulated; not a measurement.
{"material": "amorphous SiO₂/largely crystalline HfO₂ with an oxide layer of 50% P and 50% Tc", "family": "dipole layers between amorphous silica and largely crystalline hafnia", "design": {"dopant": "P", "codopant": "Tc", "share": 50}, "added_cations_1e14_per_cm2": {"P": 3.63, "Tc": 3.63}, "method": "Learned potentials made this structure. NEP89 quenched the two films, and PET-MAD relaxed them, and then, with every mass set to 25 u, melted the middle of the stack at 5000 K, held it at 3200 K for 4.5 ps, cooled it to 1400 K in 9 ps and then to 100 K, and relaxed it. r²SCAN at 500 eV (PAW, Γ point, dipole correction) then relaxed it for up to 12 steps, towards 0.12 eV/Å. Atoms tagged 0 stayed where the potentials put them, and those tagged 2 moved as one body. The undoped stacks' and crystalline oxides' values were calculated beforehand in the DFT code, with the same PAW files. A threshold shift is the vacuum step of a blank, which is the same stack with a layer of HfO₂, less this stack's. In trials with P alone, no chain of bonds joined the silica to the hafnia in 3 of 16 cells. The shift of such a cell is that of two separate faces with the oxide between them, and not of a bonded gate stack. In trials with Tc alone, no chain of bonds joined the silica to the hafnia in 8 of 11 cells. The shift of such a cell is that of two separate faces with the oxide between them, and not of a bonded gate stack.", "check_against_measurements": "This method missed its check: for six elements, differences between mean shifts were 0.32 V off, where 0.25 was allowed and predicting no change gives 0.44. That supports a large change's direction, and not its size. The other quantities are unchecked. No measured shift was compared for P. No measured shift was compared for Tc.", "limits": "There is no silicon channel, gate metal or fixed charge, and the layer was put at the interface by hand. The potentials have no explicit long-range electrostatics. PET-MAD's energies favour large dipoles more than r²SCAN's do, so it probably exaggerates differences between layers. The slab's free faces can set its gap. The melt's height is fixed by an assumed volume for each oxide, which the added thickness mostly repeats.", "note": "This is one small glass. Its step scatters from glass to glass by 0.6 to 1.2 V, depending on the layer, so only the mean of many is a prediction. A state's shares are as the DFT code divides it among the atoms, and another division would give other shares.", "zero_of_the_shifts": "The blank only adds HfO₂ to HfO₂, which should shift nothing, yet its vacuum step lies 0.26 ± 0.05 V from that of the stack with no layer, for an unknown cause. So the zero of these shifts is unsure by about that much, and those from the blank were mostly more negative than the measured ones.", "left_out_of_the_mean_because": "the gap was under 0.2 eV", "r2SCAN": {"vacuum_step_hafnia_less_silica_eV": -2.373, "slab_gap_eV": 0.023, "highest_filled_state_shares": {"Si": 0.0, "O": 0.96, "Hf": 0.0, "P": 0.03, "Tc": 0.0}, "lowest_empty_state_shares": {"Si": 0.0, "O": 0.45, "Hf": 0.03, "P": 0.0, "Tc": 0.52}, "threshold_shift_V": 0.352, "largest_force_left_eV_per_angstrom": 0.114, "dopants": {"P": {"effective_coordination_number": 3.85, "oxygen_bond_angstrom": 1.536, "share_of_its_oxygens_on_Si": 0.07, "share_of_its_oxygens_on_Hf": 0.57}, "Tc": {"effective_coordination_number": 4.18, "oxygen_bond_angstrom": 1.743, "share_of_its_oxygens_on_Si": 0.06, "share_of_its_oxygens_on_Hf": 0.39}}, "Si_O_Si_bridges": 47, "oxygens_on_one_Si": 2, "O_O_bonds": 0}, "structure_from_the_learned_potentials": {"cell_angstrom": [10.5, 10.5, 31.0], "elements": "Si O O Si O O Si O O O O O O O O O O O Si Si O Si O O O O Si Si O O Si O O Si Si O Si O Si Si O O O O Si Si O O O O O O O Si Si O O O Si Si Si O O Si O O O Si O O O Si O Hf Hf O Hf O O O Hf O O Hf O O O O O O Hf Hf Hf O O O O Hf O Hf Hf O O Hf Hf O O Hf O Hf Hf O Hf O Hf O Hf O O O O O Hf O O Hf O O O Hf O O O O O O O O O O O Hf O Hf O O P O Tc O O Tc O P O O O O O O P O O O Tc O O O P O O O O O O Tc", "tags": "11011001011100100110111101100100010001010000011110010010001101101000101011122212211221222112121122221112122112222112111122112212112121122122111211111111111111111111111111111111", "positions_angstrom": [[4.146, 9.76, 11.326], [3.545, 6.798, 9.513], [6.627, 9.704, 5.235], [9.368, 1.812, 11.645], [7.556, 6.319, 12.14], [6.718, 4.893, 7.429], [4.509, 2.993, 8.142], [5.9, 2.889, 8.955], [7.6, 8.615, 7.527], [0.188, 0.963, 12.101], [5.122, 5.88, 11.297], [7.041, 9.854, 9.83], [5.556, 5.339, 5.092], [1.045, 4.351, 5.753], [4.151, 9.822, 9.701], [8.348, 3.036, 8.092], [1.243, 9.675, 5.366], [7.312, 4.751, 10.038], [0.858, 6.196, 10.947], [0.204, 8.68, 6.143], [3.94, 8.212, 11.73], [7.178, 10.07, 11.447], [2.855, 0.162, 11.775], [0.978, 7.352, 9.807], [4.457, 6.346, 7.212], [8.017, 0.944, 11.622], [3.73, 6.736, 11.117], [7.862, 9.688, 6.312], [9.864, 2.401, 6.056], [0.701, 4.699, 10.267], [4.021, 10.445, 8.252], [7.293, 3.114, 5.644], [2.915, 6.08, 5.119], [0.666, 3.156, 9.719], [3.371, 5.82, 8.274], [4.822, 3.277, 6.563], [7.117, 3.914, 8.673], [8.061, 8.831, 12.049], [1.555, 5.878, 6.008], [6.678, 6.05, 10.809], [3.652, 4.265, 8.692], [3.831, 10.454, 5.131], [1.917, 5.953, 7.59], [3.85, 1.557, 8.341], [6.113, 4.17, 6.09], [1.451, 0.646, 11.101], [6.818, 7.255, 9.716], [10.073, 6.681, 11.822], [5.606, 10.219, 11.916], [1.891, 1.73, 5.984], [5.171, 9.845, 7.27], [1.74, 2.092, 10.359], [8.015, 0.734, 6.801], [0.844, 2.901, 6.489], [8.735, 7.387, 12.486], [9.223, 9.119, 5.634], [2.683, 10.059, 7.416], [0.941, 3.118, 8.102], [0.246, 8.703, 9.338], [7.644, 8.527, 9.139], [2.395, 0.167, 5.93], [2.326, 6.128, 11.696], [0.749, 8.666, 13.676], [8.362, 2.306, 6.622], [0.898, 10.002, 10.065], [4.749, 7.971, 5.213], [0.517, 7.113, 5.751], [4.431, 6.442, 5.597], [9.181, 8.451, 9.638], [0.293, 8.938, 7.75], [9.737, 2.525, 10.228], [5.069, 9.499, 5.671], [1.271, 9.433, 19.44], [6.197, 1.89, 21.604], [6.876, 2.816, 18.338], [3.723, 9.049, 24.089], [4.841, 7.3, 24.377], [6.206, 0.298, 25.85], [5.113, 3.704, 22.296], [3.722, 5.554, 24.089], [4.838, 0.299, 24.375], [2.02, 7.198, 20.934], [0.077, 4.343, 14.718], [7.504, 9.043, 25.478], [3.723, 2.051, 24.087], [10.274, 3.861, 22.309], [8.974, 5.546, 24.089], [6.25, 2.043, 23.891], [8.648, 0.293, 25.9], [7.834, 5.688, 21.377], [3.151, 6.854, 19.302], [2.256, 9.048, 25.482], [1.038, 5.56, 21.786], [3.399, 3.801, 25.901], [6.946, 9.269, 16.764], [4.478, 1.767, 20.414], [8.648, 3.792, 25.899], [4.838, 3.802, 24.375], [8.653, 7.295, 25.906], [7.501, 2.043, 25.476], [0.869, 9.021, 21.673], [4.505, 5.66, 20.251], [9.057, 3.05, 12.672], [2.253, 2.05, 25.477], [5.949, 5.464, 21.698], [0.957, 3.8, 25.851], [8.975, 9.043, 24.088], [0.64, 3.846, 18.694], [10.34, 2.323, 20.194], [10.092, 7.295, 24.381], [10.088, 3.795, 24.376], [1.004, 9.038, 23.898], [7.504, 5.544, 25.478], [7.153, 1.3, 19.569], [8.901, 0.758, 20.518], [3.405, 7.302, 25.908], [1.217, 2.205, 21.705], [9.64, 9.019, 20.383], [10.467, 5.131, 20.157], [10.273, 0.309, 22.162], [6.252, 9.041, 23.894], [6.211, 7.295, 25.851], [3.936, 3.691, 19.818], [2.308, 3.918, 21.621], [6.207, 3.798, 25.849], [2.253, 5.55, 25.481], [5.164, 0.017, 22.261], [1.0, 2.043, 23.893], [6.499, 3.755, 20.297], [3.114, 0.504, 19.579], [6.251, 5.545, 23.893], [7.766, 8.161, 22.068], [1.001, 5.544, 23.895], [8.184, 2.393, 21.645], [0.895, 2.737, 16.979], [3.399, 0.301, 25.9], [8.973, 2.042, 24.085], [10.115, 8.013, 18.068], [0.962, 7.294, 25.856], [0.958, 0.3, 25.851], [7.455, 0.083, 21.765], [8.723, 4.08, 20.705], [10.469, 7.318, 22.333], [10.089, 0.294, 24.376], [1.581, 0.907, 14.903], [2.176, 0.376, 21.404], [5.02, 8.966, 19.061], [9.631, 0.048, 18.534], [9.211, 3.396, 14.473], [2.218, 2.408, 19.46], [6.9, 1.664, 16.694], [6.354, 8.985, 21.903], [2.417, 4.92, 18.947], [10.304, 9.274, 18.978], [9.406, 1.949, 15.285], [4.816, 0.019, 15.564], [3.479, 2.497, 15.972], [4.987, 3.438, 18.201], [7.237, 0.056, 14.34], [6.288, 8.845, 19.943], [0.562, 6.97, 17.219], [4.789, 7.708, 18.237], [2.423, 0.416, 17.564], [4.866, 10.346, 18.452], [2.107, 1.612, 16.314], [9.029, 7.546, 14.08], [9.71, 9.497, 15.615], [5.216, 7.41, 22.22], [10.217, 8.454, 14.706], [1.971, 7.31, 17.668], [7.859, 4.176, 15.106], [0.329, 7.243, 15.746], [0.155, 5.555, 17.524], [8.722, 3.683, 18.67], [3.768, 8.929, 20.032], [6.48, 0.106, 15.848]]}, "structure_after_r2SCAN": {"cell_angstrom": [10.5, 10.5, 31.0], "elements": "Si O O Si O O Si O O O O O O O O O O O Si Si O Si O O O O Si Si O O Si O O Si Si O Si O Si Si O O O O Si Si O O O O O O O Si Si O O O Si Si Si O O Si O O O Si O O O Si O Hf Hf O Hf O O O Hf O O Hf O O O O O O Hf Hf Hf O O O O Hf O Hf Hf O O Hf Hf O O Hf O Hf Hf O Hf O Hf O Hf O O O O O Hf O O Hf O O O Hf O O O O O O O O O O O Hf O Hf O O P O Tc O O Tc O P O O O O O O P O O O Tc O O O P O O O O O O Tc", "tags": "11011001011100100110111101100100010001010000011110010010001101101000101011122212211221222112121122221112122112222112111122112212112121122122111211111111111111111111111111111111", "positions_angstrom": [[4.19, 9.744, 11.317], [3.567, 6.788, 9.522], [6.627, 9.704, 5.235], [9.422, 1.784, 11.666], [7.595, 6.306, 12.13], [6.718, 4.893, 7.429], [4.509, 2.993, 8.142], [5.895, 2.903, 8.968], [7.6, 8.615, 7.527], [0.242, 0.934, 12.109], [5.154, 5.86, 11.303], [7.111, 9.843, 9.835], [5.556, 5.339, 5.092], [1.045, 4.351, 5.753], [4.184, 9.815, 9.698], [8.348, 3.036, 8.092], [1.243, 9.675, 5.366], [7.34, 4.748, 10.036], [0.91, 6.176, 10.936], [0.204, 8.68, 6.143], [3.989, 8.197, 11.729], [7.229, 10.056, 11.447], [2.892, 0.137, 11.768], [1.016, 7.331, 9.799], [4.457, 6.346, 7.212], [8.07, 0.923, 11.638], [3.768, 6.721, 11.119], [7.862, 9.688, 6.312], [9.864, 2.401, 6.056], [0.76, 4.677, 10.277], [4.021, 10.445, 8.252], [7.293, 3.114, 5.644], [2.915, 6.08, 5.119], [0.701, 3.138, 9.717], [3.371, 5.82, 8.274], [4.822, 3.277, 6.563], [7.117, 3.914, 8.673], [8.124, 8.823, 12.07], [1.555, 5.878, 6.008], [6.7, 6.038, 10.803], [3.652, 4.265, 8.692], [3.831, 10.454, 5.131], [1.917, 5.953, 7.59], [3.85, 1.557, 8.341], [6.113, 4.17, 6.09], [1.488, 0.617, 11.087], [6.819, 7.257, 9.73], [10.128, 6.666, 11.824], [5.655, 10.192, 11.913], [1.891, 1.73, 5.984], [5.171, 9.845, 7.27], [1.77, 2.058, 10.342], [8.015, 0.734, 6.801], [0.844, 2.901, 6.489], [8.779, 7.365, 12.45], [9.223, 9.119, 5.634], [2.683, 10.059, 7.416], [0.941, 3.118, 8.102], [0.262, 8.674, 9.33], [7.669, 8.504, 9.132], [2.395, 0.167, 5.93], [2.363, 6.125, 11.711], [0.859, 8.555, 13.729], [8.362, 2.306, 6.622], [0.91, 9.968, 10.073], [4.749, 7.971, 5.213], [0.517, 7.113, 5.751], [4.431, 6.442, 5.597], [9.203, 8.373, 9.638], [0.293, 8.938, 7.75], [9.773, 2.529, 10.265], [5.069, 9.499, 5.671], [1.353, 9.263, 19.364], [6.275, 1.682, 21.599], [6.932, 2.624, 18.354], [3.831, 8.807, 24.08], [4.948, 7.059, 24.368], [6.314, 0.056, 25.841], [5.192, 3.459, 22.28], [3.83, 5.312, 24.08], [4.946, 0.058, 24.366], [2.1, 6.98, 20.893], [0.167, 4.303, 14.727], [7.612, 8.801, 25.469], [3.831, 1.81, 24.078], [10.37, 3.628, 22.298], [9.082, 5.305, 24.08], [6.358, 1.802, 23.882], [8.756, 0.052, 25.891], [7.93, 5.468, 21.422], [3.237, 6.618, 19.268], [2.363, 8.806, 25.473], [1.135, 5.336, 21.775], [3.507, 3.56, 25.892], [7.051, 9.108, 16.682], [4.552, 1.545, 20.413], [8.756, 3.55, 25.89], [4.946, 3.561, 24.366], [8.761, 7.054, 25.897], [7.608, 1.801, 25.467], [0.959, 8.794, 21.643], [4.578, 5.444, 20.266], [9.115, 2.984, 12.752], [2.361, 1.808, 25.468], [6.047, 5.214, 21.688], [1.065, 3.558, 25.842], [9.083, 8.801, 24.08], [0.687, 3.643, 18.678], [10.396, 2.102, 20.19], [10.2, 7.053, 24.372], [10.196, 3.553, 24.367], [1.112, 8.797, 23.889], [7.611, 5.302, 25.469], [7.222, 1.095, 19.601], [8.995, 0.56, 20.506], [3.512, 7.06, 25.899], [1.303, 1.976, 21.684], [9.742, 8.806, 20.353], [10.547, 4.904, 20.166], [10.356, 0.088, 22.147], [6.359, 8.8, 23.885], [6.319, 7.054, 25.842], [3.972, 3.478, 19.859], [2.4, 3.693, 21.644], [6.315, 3.556, 25.84], [2.36, 5.309, 25.472], [5.253, -0.236, 22.23], [1.108, 1.802, 23.884], [6.607, 3.55, 20.322], [3.198, 0.309, 19.537], [6.359, 5.304, 23.884], [7.895, 7.935, 22.006], [1.109, 5.302, 23.886], [8.262, 2.164, 21.663], [1.104, 2.664, 16.925], [3.507, 0.06, 25.891], [9.08, 1.801, 24.076], [10.177, 7.83, 18.041], [1.069, 7.053, 25.847], [1.065, 0.058, 25.842], [7.548, -0.17, 21.764], [8.809, 3.858, 20.722], [10.578, 7.091, 22.32], [10.197, 0.052, 24.367], [1.676, 0.809, 14.851], [2.255, 0.138, 21.374], [5.08, 8.742, 19.047], [9.682, -0.144, 18.52], [9.283, 3.365, 14.537], [2.256, 2.187, 19.517], [6.934, 1.495, 16.708], [6.466, 8.762, 21.893], [2.476, 4.706, 18.957], [10.381, 9.094, 18.947], [9.474, 1.945, 15.404], [4.915, -0.147, 15.472], [3.645, 2.408, 15.793], [5.036, 3.232, 18.252], [7.377, 0.004, 14.324], [6.335, 8.632, 19.967], [0.614, 6.774, 17.216], [4.902, 7.471, 18.236], [2.607, 0.372, 17.495], [4.965, 10.116, 18.435], [2.287, 1.538, 16.213], [9.104, 7.476, 14.064], [9.857, 9.368, 15.634], [5.353, 7.2, 22.205], [10.301, 8.283, 14.729], [2.027, 7.099, 17.656], [7.942, 4.188, 15.147], [0.372, 7.061, 15.74], [0.185, 5.371, 17.53], [8.797, 3.463, 18.686], [3.825, 8.7, 19.997], [6.567, -0.039, 15.798]]}, "run_times": ["melt and quench of 2 cells with the learned potential PET-MAD, 64 runs (176 atoms): 3,109 to 8,227 s each on 4 vCPUs (AMD EPYC, Intel Xeon).", "r²SCAN relaxation, 126 runs (176 atoms): 161 to 2,006 s each on 16 vCPUs (AMD EPYC, Intel Xeon).", "HSE06 single point, 3 runs (176 atoms): 823 to 1,023 s each on 16 vCPUs (AMD EPYC)."]}